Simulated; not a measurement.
{"step": "H in a bond of the channel → H on the interface's O, in a cell of charge +1", "site": "one of the stack's own O atoms", "place": "0.8 Å into the amorphous Al₂O₃ from interface 2, the lower cation-terminated (001) face of In₀.₅Ga₀.₅As under Al₂O₃", "stack": "Al₂O₃ on cation-terminated In₀.₅Ga₀.₅As(001)", "series": ["a proton that crosses the interface in a stack of Al₂O₃ on cation-terminated In₀.₅Ga₀.₅As(001)"], "model": "The clean cell has 262 atoms and is 11.8 × 11.7 Å in the plane. It repeats 19 Å of In₀.₅Ga₀.₅As and 13 Å of amorphous Al₂O₃, with no vacuum. The cell is a periodic stack of 19 Å of In₀.₅Ga₀.₅As(001), at its own r²SCAN lattice in the plane, and 13 Å of amorphous Al₂O₃, of about 3.2 g/cm³. The alloy is ordered, with In and Ga in alternate planes that are normal to the interface. The channel's two faces have 19 In–O, 14 Ga–O and 2 Ga–H bonds. The film has just enough oxygen to close every shell. The learned potentials NEP89 and PET-MAD melted the film and cooled it over about 140 ps, with restraints that kept the faces' chosen bonds, the layers and a small dipole, and kept it from crystallising. It was chosen from several such quenches for a clean gap and a weak field in the channel, in r²SCAN. r²SCAN made and undid 12 defects in it, to let it settle, and relaxed its atoms and its period. A real interface has many local structures, and this is only one model. The disorder of so small a cell leaves a built-in field of about 0.5 V/nm in the film, in HSE06, which shifts its levels with depth.", "method": "Plane-wave PAW DFT in our DFT code, with waves that fade out about a cutoff of 510 eV and end at 561, the one k-point (¼, ¼, ¼) and 0.01 eV of Gaussian smearing. A model of springs sketched routes for this step, with its possible partners and the sides from which they meet. A learned potential followed those, and proposed 3 routes. The meta-GGA r²SCAN took a single point at each one's top, and relaxed the ends of the lowest 2, with all atoms free in a fixed lattice. It ran a climbing-image nudged elastic band of five inner images on 1 of them. The screened hybrid HSE06 then relaxed that route's ends and band again. The values in the double range-separated hybrid HISS are single points on HSE06's structures. A charge's periodic images are removed by this study's own solution of Komsa and Pasquarello's model for layered dielectrics. A band edge is the bulk's in the same functional, lined up by the potential in its layer. Every functional's start, top and end were solved with a search for lower electronic states. This is one step at one site of one model, and another mechanism can be lower. The energies have no vibrations, tunnelling or temperature.", "known_errors": "Against 10 measured activation energies of H₂'s reaction with dangling bonds and of the H's loss, with zero-point terms, HSE06 was 0.35 eV off on average (16% of their size). That missed our marks, but beat predicting no change between like cases. The others' mean misses were: HISS 0.36 eV (17%), r²SCAN 0.39 eV (18%). At the Si and Ge of a channel, its barriers counted from H₂ in the gas were on average 0.33 eV too low (21%), and its energies to free an H atom 0.48 eV too high (18%). Some of the measured barriers count from H₂ dissolved in the oxide, which could move that first error by 0.1 eV (6%) either way. Those are all in Si, SiGe, SiC or SiO₂, and no other material's, passivant's or step's energy was checked. In 162 cases drawn at random, a wider search from another seed found a top over 0.1 eV lower in r²SCAN for 11, by up to 1.05 eV (65% of its barrier). In 124 cases, VASP's r²SCAN barrier on the same structures differed by 0.01 eV on average (0.9%).", "notes": ["In HSE06 and r²SCAN H263 starts on As14 alone, and not midway in a bond.", "In r²SCAN another route's end, with the products placed otherwise, lies 0.38 eV under this one's, so the barrier from there is that much higher."], "conventions": "The reaction energy is the end's less the start's. Each is this route's own local minimum, with the reactants or the products side by side, and their lowest form can lie well under it. Atoms keep their numbers in the clean stack, but for added ones and the site's own H, which follow those, and z runs across the layers. Each near atom is given in one periodic image, so a bond may cross the cell's edge. An IAO charge is an atom's charge in our DFT code's intrinsic atomic orbitals. This thin cell's gap is wider than the bulk's, so it can hold a carrier on atoms that it would leave in a thick layer.", "bonds_in_HSE06": {"broken": ["In7–O117", "As14–H263"], "formed": ["O117–H263"]}, "barrier_eV": {"HSE06": 0.95, "HISS": 1.11, "r²SCAN": 0.91}, "reverse_barrier_eV": {"HSE06": 1.0, "HISS": 1.11, "r²SCAN": 0.86}, "reaction_energy_eV": {"HSE06": -0.04, "HISS": -0.01, "r²SCAN": 0.05}, "agreement_of_the_functionals": {"spread_of_the_barrier": "0.20 eV, or 21% of HSE06's barrier", "all_give_the_reaction_energy_one_sign": false}, "paths": {"HSE06": {"distance_along_it_angstrom": [0.0, 0.7, 1.41, 2.11, 2.65, 3.24, 3.85], "uncorrected_energy_eV": [0.0, 0.09, 0.49, 0.95, 0.22, -0.01, -0.05], "lengths_angstrom": {"Ga6–As14": [4.11, 4.02, 3.86, 3.65, 3.71, 3.66, 3.6], "Ga6–H263": [2.68, 2.62, 2.56, 2.39, 2.36, 2.52, 2.57], "In7–O117": [2.22, 2.29, 2.86, 3.16, 3.29, 3.43, 3.43], "As14–H263": [1.51, 1.51, 1.53, 1.74, 2.29, 2.67, 2.99], "O117–H263": [2.76, 2.47, 2.09, 1.44, 0.99, 0.96, 0.96]}}, "r²SCAN": {"distance_along_it_angstrom": [0.0, 0.66, 1.25, 1.88, 2.55, 3.22, 3.8], "uncorrected_energy_eV": [0.0, 0.07, 0.36, 0.91, 0.28, 0.08, 0.04], "lengths_angstrom": {"Ga6–As14": [4.11, 4.01, 3.76, 3.59, 3.66, 3.61, 3.6], "Ga6–H263": [2.68, 2.61, 2.5, 2.37, 2.41, 2.54, 2.58], "In7–O117": [2.22, 2.23, 2.28, 2.5, 2.81, 3.27, 3.39], "As14–H263": [1.51, 1.51, 1.53, 1.8, 2.4, 2.75, 3.0], "O117–H263": [2.74, 2.44, 2.03, 1.38, 0.98, 0.97, 0.97]}}}, "hydrogen's_vibrations_in_r²SCAN": {"moving_atoms_with_all_others_held": ["H263"], "harmonic_modes_per_cm": {"start": [500, 537, 2146], "top": ["1170i", 884, 1046], "end": [512, 730, 3622]}, "zero_point_energy_to_add_eV": {"barrier": {"H": -0.078, "D": -0.055}, "reverse_barrier": {"H": -0.182, "D": -0.129}, "reaction_energy": {"H": 0.104, "D": 0.074}}}, "rates": {"about": "Estimates as (kT/h) exp(−barrier/kT), with any zero-point term above, and with no entropy or tunnelling. They are for atoms that already lie as at that end, so the supply of a reactant isn't in them. A barrier under 0.15 eV has none, nor has a path with no top between its ends, or an end that is held or that lies over a dip. The isotope ratio is from the harmonic partition functions of the modes above. An error of 0.1 eV is a factor of 18 at 125 °C, and of 6 at 400 °C.", "forward at 125 °C": {"log10_per_second": {"HSE06": 1.9, "HISS": -0.1, "r²SCAN": 2.4}, "spread_in_decades": 2.5, "rate_over_that_with_D_for_every_moving_H": 2.3}, "forward at 400 °C": {"log10_per_second": {"HSE06": 6.6, "HISS": 5.4, "r²SCAN": 6.9}, "spread_in_decades": 1.5, "rate_over_that_with_D_for_every_moving_H": 1.8}, "reverse at 125 °C": {"log10_per_second": {"HSE06": 2.6, "HISS": 1.2, "r²SCAN": 4.3}, "spread_in_decades": 3.1, "rate_over_that_with_D_for_every_moving_H": 5.3}, "reverse at 400 °C": {"log10_per_second": {"HSE06": 7.0, "HISS": 6.2, "r²SCAN": 8.1}, "spread_in_decades": 1.9, "rate_over_that_with_D_for_every_moving_H": 2.8}}, "electrons_in_HSE06": {"gap of In₀.₅Ga₀.₅As, eV": 0.52, "start": {"iao_charges": {"H263": 0.0, "Ga6": 0.91, "As14": -0.05, "O117": -0.83}}, "top": {"iao_charges": {"H263": 0.19, "Ga6": 0.91, "As14": -0.22, "O117": -0.83}}, "end": {"iao_charges": {"H263": 0.41, "Ga6": 0.89, "As14": -0.31, "O117": -0.75}}}, "ends_in_HSE06": {"start": [{"atom": "H263", "bonds_angstrom": {"As14": 1.513}}, {"atom": "Ga6", "bonds_angstrom": {"O117": 1.934, "O126": 1.945, "O165": 1.954, "As13": 2.524}, "bond_angles_degrees": [83.8, 96.8, 102.7, 112.2, 127.7, 134.8]}, {"atom": "As14", "bonds_angstrom": {"H263": 1.513, "Ga24": 2.457, "In3": 2.619, "In17": 2.657}, "bond_angles_degrees": [99.8, 104.9, 106.2, 106.8, 114.3, 122.2]}, {"atom": "O117", "bonds_angstrom": {"Al135": 1.799, "Ga6": 1.934, "In7": 2.218}, "bond_angles_degrees": [91.2, 117.7, 138.7]}], "end": [{"atom": "H263", "bonds_angstrom": {"O117": 0.962}}, {"atom": "Ga6", "bonds_angstrom": {"O126": 1.897, "O117": 1.968, "O165": 1.984, "As13": 2.504}, "bond_angles_degrees": [79.1, 99.4, 106.9, 117.8, 118.0, 130.9]}, {"atom": "As14", "bonds_angstrom": {"Ga24": 2.436, "In3": 2.591, "In17": 2.62}, "bond_angles_degrees": [97.4, 101.8, 107.8]}, {"atom": "O117", "bonds_angstrom": {"H263": 0.962, "Al135": 1.815, "Ga6": 1.968}, "bond_angles_degrees": [94.7, 118.8, 125.2]}]}, "near_atoms_in_HSE06_angstrom": {"start": {"H263": [0.46, -0.42, 1.02], "O117": [-1.16, -0.27, -1.21], "As14": [1.46, 0.42, 1.78], "Ga6": [-0.41, -2.03, -0.95], "In3": [2.45, 2.14, 0.07], "Al135": [-1.57, -0.66, -2.92], "O126": [1.44, -2.58, -1.18], "As13": [-1.32, -2.7, 1.31], "In7": [-2.48, 1.15, -0.14], "Ga24": [-0.06, 1.69, 3.23], "O123": [2.05, 2.08, -1.93], "O165": [-0.97, -2.31, -2.8], "O227": [2.34, -0.64, -2.93], "Al197": [3.03, -1.61, -1.58], "O118": [3.85, -0.5, -0.52], "O169": [-0.56, 2.38, -3.14], "Al140": [0.59, 3.39, -2.17], "In17": [2.99, -1.34, 3.06], "O127": [-3.21, 2.03, -1.85], "Al225": [2.71, 1.08, -3.16], "O253": [-0.73, -0.02, -4.35], "O153": [-3.28, -0.41, -3.12], "Al213": [1.49, -3.95, -2.39], "O260": [-0.11, -4.63, -2.66], "In5": [-2.89, -4.54, 0.33], "Al242": [-0.94, -3.78, -4.14]}, "top, those over 0.1 Å from the start": {"H263": [0.0, 0.0, 0.0], "O117": [-0.79, -0.35, -1.15], "As14": [1.04, 0.29, 1.37], "Ga6": [-0.33, -2.17, -0.95], "Al135": [-1.44, -0.64, -2.83], "O126": [1.51, -2.67, -1.19], "In7": [-2.92, 1.58, 0.17], "Ga24": [-0.12, 1.62, 3.09], "In17": [2.73, -1.25, 2.82], "O127": [-3.21, 2.11, -1.78], "O153": [-3.18, -0.38, -3.03]}, "end, those over 0.1 Å from the start": {"H263": [-0.18, 0.41, -1.26], "O117": [-0.81, -0.3, -1.41], "As14": [1.05, 0.17, 1.46], "Ga6": [-0.3, -2.14, -0.95], "In3": [2.31, 2.04, 0.18], "Al135": [-1.52, -0.74, -3.02], "O126": [1.5, -2.67, -1.21], "In7": [-3.03, 1.71, 0.25], "Ga24": [-0.02, 1.59, 3.12], "O123": [1.96, 2.01, -1.88], "In17": [2.81, -1.13, 2.91], "O127": [-3.25, 2.09, -1.76]}}, "run_times": ["r²SCAN relaxation in our DFT code (262 atoms): 176 s on 16 vCPUs (AMD EPYC).", "r²SCAN single point with a search for lower states in our DFT code, 4 runs (262 to 263 atoms): 114 to 186 s each on 32 vCPUs (AMD EPYC, Intel Xeon).", "sketches of the reaction's routes from a model of springs: 5 s on 2 vCPUs (AMD EPYC).", "searches for saddles and their ends with a learned potential, and not DFT (263 atoms): 31 s on one shared H100.", "r²SCAN single point in our DFT code, 3 runs (263 atoms): 82 to 144 s each on 16 vCPUs (AMD EPYC, AMD EPYC 9755).", "r²SCAN relaxation of a reaction's end in our DFT code, 4 runs (263 atoms): 183 to 408 s each on 16 vCPUs (AMD EPYC, AMD EPYC 9755, Intel Xeon).", "r²SCAN elastic band in our DFT code (263 atoms): 462 s on 32 vCPUs (AMD EPYC).", "HSE06 relaxation in our DFT code (262 atoms): 330 s on 32 vCPUs (AMD EPYC).", "HSE06 single point with a search for lower states in our DFT code (262 atoms): 55 s on one H200.", "HSE06 relaxation of a reaction's end in our DFT code, 2 runs (263 atoms): 286 to 582 s each on 32 vCPUs (AMD EPYC, Intel Xeon).", "HSE06 elastic band in our DFT code (263 atoms): 119 s on one H100.", "HSE06 single point with a search for lower states in our DFT code, 3 runs (263 atoms): 55 s each on one H100.", "HISS single point with a search for lower states in our DFT code, 4 runs (262 to 263 atoms): 68 to 74 s each on one H100.", "r²SCAN displacements of hydrogen in our DFT code, 3 runs (263 atoms): 278 to 457 s each on 16 vCPUs (AMD EPYC)."]}